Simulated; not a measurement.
{"formula": "C10H14Cl2CoN2O2", "space_group": "P-1", "property": "band gap and magnetic moments under pressure", "method": {"name": "r²SCAN+rVV10, from cells of slightly less and more volume with the shape and atoms relaxed, at 0 K", "program": "dft", "known_error": "In our tests of r²SCAN on nine mostly stiff crystals without moments, the gap's dE/d ln V was on average 1.0 eV from the measured one and its dE/dP 7 meV per GPa, though a soft crystal's error per GPa can be many times that, and those tests say nothing of a magnet's slopes."}, "notes": ["Its molecules, chains or layers are only weakly bound to one another, so the modulus, and any slope per GPa, is rough.", "The remaining notes are on the crystal's structure and ground state.", "Without a U, the gap in r²SCAN+rVV10 of a compound with moments on an open d shell can be several times too narrow.", "r²SCAN+rVV10 can choose the wrong magnetic order, or give one to a crystal that really has none."], "caution": "Some of these results are doubtful; see the notes after them.", "structure": {"cell": {"a": 6.098, "b": 6.448, "c": 8.397, "alpha": 108.15, "beta": 103.51, "gamma": 97.77}, "sites": [["N", "2i", 0.0284, 0.148, 0.2672], ["H", "2i", 0.0895, 0.3827, 0.7628], ["H", "2i", 0.2475, 0.4074, 0.047], ["H", "2i", 0.2975, 0.7878, 0.4564], ["H", "2i", 0.3246, 0.9267, 0.7736], ["H", "2i", 0.3834, 0.2327, 0.333], ["H", "2i", 0.4161, 0.2469, 0.0038], ["H", "2i", 0.4398, 0.3916, 0.6555], ["Co", "1a", 0, 0, 0], ["C", "2i", 0.0733, 0.3165, 0.6241], ["C", "2i", 0.1425, 0.7755, 0.4979], ["C", "2i", 0.1579, 0.8555, 0.6747], ["C", "2i", 0.2378, 0.2349, 0.386], ["C", "2i", 0.2675, 0.3223, 0.5643], ["O", "2i", 0.2746, 0.2591, 0.0395], ["Cl", "2i", 0.2739, 0.7622, 0.0704]], "relaxed_in": "r²SCAN+rVV10", "starting_structure": "a measured one from the Crystallography Open Database"}, "values": {"gap_slope_with_pressure_meV_per_GPa": -12.7, "gap_slope_with_log_volume_eV": 0.25, "least_direct_gap_slope_with_log_volume_eV": 0.34, "log_moment_slope_with_log_volume": -0.04, "hydrostatic_bulk_modulus_GPa": 20.0}, "ground_state": {"method": "r²SCAN+rVV10", "program": "dft", "energy_above_hull_meV_per_atom": 167, "band_gap_eV": 1.77, "magnetic_order": "antiferromagnetic"}, "notes_on_the_results": {"notes": ["With 2% less and more volume (steps of 0.02 in ln V), and the shape and atoms relaxed, in the same magnetic order, the pressure changes by +0.43 and −0.37 GPa, which is a bulk modulus of 20.0 GPa. Each 1% of volume changes a by 0.30%, b by 0.33% and c by 0.35%, and the angles too.", "The r²SCAN+rVV10 gap changes by −6 meV when squeezed and by +4 meV when stretched, so dE/d ln V is 0.25 eV and dE/dP is −12.7 meV per GPa.", "The least direct gap changes by −8 meV when squeezed and by +6 meV when stretched, so its dE/d ln V is 0.34 eV and its dE/dP is −17.0 meV per GPa.", "The integral of the spin density's size, which is 0.10 μB per atom, changes by +0.07% when squeezed and by −0.07% when stretched, so d ln m/d ln V is −0.04.", "A slope of under 1 eV in the volume is within the method's error, so even its sign is unsure.", "The remaining notes are on the crystal's structure and ground state.", "Its volume ends 6% smaller than in the measured structure from which it began. The calculation leaves out thermal and zero-point expansion."]}, "run_times": {"this_property": ["r²SCAN+rVV10 relaxation in a fixed cell, 11 runs (62 atoms, 80 k-points, spin-polarised): from 1.7 min (2 steps) to 5.0 min (6 steps) on 16 vCPUs, summing to 34 min.", "r²SCAN+rVV10 single point with band energies, 3 runs (62 atoms, 80 k-points, bands at 53 k-points, spin-polarised): 40 s to 2.5 min each on 16 vCPUs, summing to 4.0 min.", "Together these used 10 vCPU-hours."]}}